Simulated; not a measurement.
{"formula": "Cs3KH4", "space_group": "Cmmm", "property": "refractive index and optical absorption", "method": {"name": "r²SCAN+rVV10 by independent particles, moved to HSE06's gap, without excitons, local fields, phonons or spin–orbit coupling", "program": "dft", "known_error": "In our tests on 54 crystals with direct gaps over 1.2 eV, it missed the refractive index measured below the gap by 3% on average, while Abbe numbers were about a quarter too high, and absorption near the edge was often only half the measured."}, "notes": ["The onsets share the error of HSE06's gap. In our tests on 150 semiconductors to which it gave 1 to 4 eV, HSE06 missed the measured gap by 0.3 eV on average, and was up to about 1 eV too narrow in ionic ones.", "The remaining notes are on the crystal's structure and ground state.", "The gap in r²SCAN+rVV10 is typically 20 to 30% too narrow, by our tests."], "structure": {"cell": {"a": 8.731, "b": 12.285, "c": 4.314}, "sites": [["Cs", "2a", 0, 0, 0], ["Cs", "4f", 0.25, 0.25, 0.5], ["K", "2b", 0.5, 0, 0], ["H", "4h", 0.268, 0, 0.5], ["H", "4i", 0, 0.2603, 0]], "relaxed_in": "r²SCAN+rVV10", "starting_structure": "a calculated one from the Alexandria database"}, "values": {"refractive_index_at_long_wavelengths": 1.68, "electronic_permittivity": 2.84, "refractive_index_at_589_nm": 1.74, "birefringence_at_long_wavelengths": 0.003, "birefringence_at_589_nm": 0.003, "abbe_number": 15, "onset_of_direct_absorption_at_1_per_μm_eV": 3.22, "onset_above_band_gap_eV": 0.21, "onset_of_direct_absorption_at_10_per_μm_eV": 4.03, "direct_absorption_at_589_nm_per_μm": 0, "efficiency_of_an_ideal_solar_cell_0.5_μm_thick_by_direct_absorption_percent": 2.9}, "ground_state": {"method": "r²SCAN+rVV10", "program": "dft", "energy_above_hull_meV_per_atom": 22, "magnetic_order": "none"}, "notes_on_the_results": {"notes": ["Every transition is moved up by 0.67 eV, which makes the least direct gap 3.02 eV, as in HSE06. That is also its band gap, to within 0.02 eV.", "The transition across r²SCAN+rVV10's least direct gap, at Γ, is weak: its Kane energy 2|p|²/m is 0.30 eV, as a mean over polarisations (0.00 along a, 0.89 along b and 0.00 along c). The first transition at that point whose mean Kane energy is 1 eV or more lies 0.52 eV higher.", "Some polarisation reaches 1 per μm at 3.10 eV, and at 3.33 eV all of them do, a spread of 0.24 eV. By axis, it is first reached at 3.24 eV along a, 3.10 eV along b and 3.33 eV along c.", "Up to 10 eV, the mean ε₂, smoothed by 0.1 eV, has peaks of 2.6 at 6.6 eV, 3.4 at 7.5 eV and 1.0 at 9.4 eV.", "Sunlight (AM1.5G) offers 1.8 mA/cm² above the band gap of 3.01 eV, of which a film 500 nm thick on a mirror, with no reflection at its front, absorbs 1.2. With only the radiative loss of a perfect absorber with that gap, a film's efficiency would be 2.9%."]}, "run_times": {"this_property": ["HSE06 single point with band energies (8 atoms, 54 k-points, bands at 2 k-points): 10 s on 16 vCPUs (Intel Xeon).", "r²SCAN+rVV10 single point with independent-particle optics (8 atoms, 80 k-points, 20-point k-mesh for the optics, 62 bands, k·p interpolation between the k-points): 48 s on 4 vCPUs (Intel Xeon).", "r²SCAN+rVV10 single point with independent-particle optics (8 atoms, 80 k-points, 1 k-point for the optics, 16 empty bands): 24 s on 4 vCPUs (Intel Xeon).", "Together these used 7.5 vCPU-minutes."]}}